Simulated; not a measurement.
{"formula": "La6GaSn2", "space_group": "P-62m", "property": "Mössbauer parameters", "of": {"nucleus": "119Sn"}, "method": {"name": "r²SCAN", "program": "dft", "known_error": "In our tests its isomer shifts missed 27 measured ones by 0.12 mm/s on average, and its splittings were typically a quarter off, and too large for tin(II)."}, "notes": ["The parameters are for atoms at rest. Velocities are for the γ ray of 23.87 keV. The splitting has the sign of eQVzz, for the excited level's tabulated quadrupole moment Q of −132 mb (Stone, IAEA, INDC(NDS)-0833, 2021).", "The hyperfine field rests on the calculated magnetic order, leaves out its orbital and dipolar parts, and isn't given as a value. At Sb in Pd₂MnSb it was 15% too large (Phys. Rev. C 13, OSTI 7362589).", "The isomer shift is against CaSnO₃ or SnO₂, from the density at the nucleus by a straight line that is fitted to the measured shifts of 27 sites. How well it ranks similar crystals hasn't been tested.", "Spin–orbit coupling is left out, which can move the gradients at and beside Sn. In our tests it moved some heavy elements' by next to nothing, and Bi's in Bi₂Se₃ by over half.", "The gradients are those of the magnetic state, whose order, uneven filling of the orbitals or slight distortion can give a site a gradient or an asymmetry that the structure's symmetry forbids.", "The remaining notes are on the crystal's structure and ground state.", "r²SCAN can give a metal moments that are too large, or that the real one lacks, and can choose the wrong order."], "structure": {"cell": {"a": 8.704, "c": 4.603}, "sites": [["La", "3f", 0.4133, 0, 0], ["La", "3g", 0.7538, 0, 0.5], ["Ga", "1a", 0, 0, 0], ["Sn", "2d", "1/3", "2/3", 0.5]], "relaxed_in": "r²SCAN", "starting_structure": "a calculated one from the Alexandria database"}, "values": {"sites": {"Sn": {"isomer_shift_mm_per_s": 1.88, "quadrupole_splitting_mm_per_s": -0.42, "Vzz_1e21_V_per_m2": 5.11, "asymmetry": 0.0, "Vzz_axis": "along c", "contact_hyperfine_field_T": null}}}, "ground_state": {"method": "r²SCAN", "program": "dft", "energy_above_hull_meV_per_atom": 0, "magnetic_order": "ferromagnetic"}, "notes_on_the_results": {"notes": ["At Sn the calculation gives a contact hyperfine field of +2.1 T, counted as positive along the crystal's net spin moment.", "By Löwdin's projections, Sn's valence shell holds 1.39 s and 3.14 p electrons, of which the p orbital along the axis of Vzz holds 1.03 electrons, and the two across it 1.06 each on average. These counts move charge from anions to cations, so they compare only between sites with like neighbours, and to about 0.03 electron. In our tests an imbalance of under 0.2 electron followed the gradient poorly. In a few test crystals an s electron was worth about +3.6 mm/s of shift, and a p electron −0.4.", "The remaining notes are on the crystal's structure and ground state.", "The crystal's relaxation began in space group Amm2 with 9 atoms in the primitive cell, and ended within 0.03 Å of the higher symmetry of space group P-62m."]}, "run_times": {"this_property": ["r²SCAN single point with electric field gradients, 2 runs (9 atoms, spin-polarised): 2.1 min (600 k-points) and 3.6 min (1,296 k-points) on 16 vCPUs (AMD EPYC).", "r²SCAN single point (9 atoms, 288 k-points, spin-polarised): 72 s on 16 vCPUs (AMD EPYC).", "Together these used 1.8 vCPU-hours."]}}